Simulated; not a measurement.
{"formula": "NbS3", "space_group": "P2_1/m", "property": "surface energy and work function", "of": {"face": "(1 0 1)", "termination": "S, with half a plane of S at 0.18 Å and NbS at 0.85 Å beneath it as cut"}, "method": {"name": "r²SCAN+rVV10 on a slab", "program": "dft", "known_error": "In our r²SCAN tests, work functions were 0.2 eV too low on average and up to 0.7 (37 faces of 16 crystals), and five elements' mean surface energies within 21% of measurement; compounds' are untested."}, "notes": ["The surface stress is rough: in our test on one face of a metal, it went from 0.8 to 1.9 N/m with the mesh and the thickness.", "Layers, chains or molecules can stay where the learned potential left them, with forces under the limit, so the outer atoms' moves are unsure.", "The cut isn't flat, but goes round some atoms.", "The slab is bare and stoichiometric. A learned potential (PET-OMat) chose its cut and starting positions, from which r²SCAN+rVV10 relaxed it. A reconstruction may have been missed, and no other thickness was tried."], "structure": {"cell": {"a": 9.588, "b": 3.356, "c": 14.762, "beta": 107.65}, "sites": [["Nb", "2e", 0.024, 0.25, 0.3814], ["Nb", "2e", 0.3384, 0.25, 0.0404], ["Nb", "2e", 0.3949, 0.25, 0.7036], ["S", "2e", 0.1275, 0.25, 0.5645], ["S", "2e", 0.4038, 0.25, 0.2235], ["S", "2e", 0.461, 0.25, 0.9053], ["S", "2e", 0.5835, 0.25, 0.4143], ["S", "2e", 0.7713, 0.25, 0.2527], ["S", "2e", 0.7721, 0.25, 0.6016], ["S", "2e", 0.8272, 0.25, 0.0691], ["S", "2e", 0.8404, 0.25, 0.9321], ["S", "2e", 0.9322, 0.25, 0.7342]], "relaxed_in": "r²SCAN+rVV10", "starting_structure": "a calculated one from the Materials Project", "slab": {"atoms": 48, "thickness_A": 13.6, "surface_cell": {"a": 3.36, "b": 19.89, "gamma": 90.0}}}, "values": {"surface_energy_J_per_m2": 0.4, "work_function_eV": 5.75, "tensile_surface_stress_averaged_over_directions_N_per_m": 0.4, "outer_atoms_move_out_from_slab_middle_A": {"S": -0.07}}, "ground_state": {"method": "r²SCAN+rVV10", "program": "dft", "energy_above_hull_meV_per_atom": 0, "magnetic_order": "none"}, "notes_on_the_results": {"notes": ["Relaxing forms new S–S bonds of 2.15 Å in place of severed ones.", "The cut breaks 6.0 Nb–S (2.59 to 2.76 Å) bonds per nm², besides 3.0 S–S (2.81 Å) contacts, for the two new faces together."]}, "run_times": {"this_property": ["The learned potential PET-OMat, first guess at the structure, which DFT may not use (24 atoms): 14 s on 4 vCPUs (AMD EPYC).", "The learned potential PET-OMat, screening and relaxations of candidate slabs, 3 runs (at most 112 atoms): from 99 s (1 face) to 4.9 min (12 faces) on 16 vCPUs (Intel Xeon), summing to 8.7 min.", "r²SCAN+rVV10 relaxation in a fixed cell, 4 runs (48 atoms, cell with vacuum): from 6.0 min (33 k-points, 7 steps) to 16 min (22 k-points, 8 steps) on 16 vCPUs, summing to 44 min.", "r²SCAN+rVV10 single point, 7 runs: from 28 s (24 atoms, 510 k-points) to 3.1 min (48 atoms, 68 k-points, cell with vacuum) on 16 vCPUs (AMD EPYC), summing to 11 min.", "Together these used 17 vCPU-hours.", "These runs were for 4 cuts of its faces together."]}}